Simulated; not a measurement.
{"material": "amorphous SiO₂/largely crystalline HfO₂ with an oxide layer of Bi, at 10.9×10¹⁴ cations/cm²", "family": "thinner and thicker dipole layers between amorphous silica and largely crystalline hafnia", "design": {"dopant": "Bi", "codopant": null, "share": 50, "cations": 12}, "added_cations_1e14_per_cm2": {"Bi": 10.88}, "method": "Learned potentials made this structure. NEP89 quenched the two films, and PET-MAD relaxed them, and then, with every mass set to 25 u, melted the middle of the stack at 5000 K, held it at 3200 K for 4.5 ps, cooled it to 1400 K in 9 ps and then to 100 K, and relaxed it. r²SCAN at 500 eV (PAW, Γ point, dipole correction) then relaxed it for up to 12 steps, towards 0.12 eV/Å. Atoms tagged 0 stayed where the potentials put them, and those tagged 2 moved as one body. The undoped stacks' and crystalline oxides' values were calculated beforehand in the DFT code, with the same PAW files. A threshold shift is the vacuum step of a blank, which is the same stack with a layer of HfO₂, less this stack's. The blank's layer has as many cations as this one. What HSE06 adds to the blank is taken from a blank with eight. No cell was tested for whether bonds still join the silica to the hafnia.", "check_against_measurements": "At this dose the method failed its check. With La, Al and Y, mean shifts from the blank were 0.37 V off, where predicting no shift gives 0.29, though the three came out in the measured order. From the stack with no layer, which wasn't the check's zero, they were 0.20 V off. The measured values were interpolated or scaled from other doses, and the other elements and quantities are unchecked at this one. No measured shift was compared for Bi.", "limits": "There is no silicon channel, gate metal or fixed charge, and the layer was put at the interface by hand. The potentials have no explicit long-range electrostatics. PET-MAD's energies favour large dipoles more than r²SCAN's do, so it probably exaggerates differences between layers. The slab's free faces can set its gap. The melt's height is fixed by an assumed volume for each oxide, which the added thickness mostly repeats.", "note": "This is one small glass. Its step scatters from glass to glass by 0.6 to 1.2 V, depending on the layer, so only the mean of many is a prediction. A state's shares are as the DFT code divides it among the atoms, and another division would give other shares.", "zero_of_the_shifts": "The blank only adds HfO₂ to HfO₂, which should shift nothing, yet its vacuum step lies 0.41 ± 0.05 V from that of the stack with no layer, for an unknown cause. So the zero of these shifts is unsure by about that much, and those from the blank were mostly more negative than the measured ones.", "threshold_shift_of_all_cells_V": {"mean": -0.987, "standard_error": 0.062, "cells": 127, "mean_from_the_stack_with_no_layer": -0.577}, "r2SCAN": {"vacuum_step_hafnia_less_silica_eV": 0.092, "slab_gap_eV": 2.914, "highest_filled_state_shares": {"Si": 0.0, "O": 0.95, "Hf": 0.04, "Bi": 0.0}, "lowest_empty_state_shares": {"Si": 0.01, "O": 0.45, "Hf": 0.06, "Bi": 0.48}, "threshold_shift_V": -2.168, "largest_force_left_eV_per_angstrom": 0.116, "dopants": {"Bi": {"effective_coordination_number": 3.64, "oxygen_bond_angstrom": 2.185, "share_of_its_oxygens_on_Si": 0.44, "share_of_its_oxygens_on_Hf": 0.5}}, "Si_O_Si_bridges": 40, "oxygens_on_one_Si": 16, "O_O_bonds": 0}, "structure_from_the_learned_potentials": {"cell_angstrom": [10.5, 10.5, 31.0], "elements": "Si Si Si O O Si O Si O O O O O Si O Si O Si O O O Si O O Si O O O O O Si Si Si O Si Si O Si O O O O Si O Si O O O O O Si Si O O O Si Si O O O Si O O Si O O O O O O O O Hf O O O Hf O O O O O O O O O O O Hf Hf O O O O Hf O Hf Hf Hf Hf Hf O O O O Hf O Hf O Hf Hf O O O O Hf O O Hf O Hf Hf Hf O O Hf Hf O Hf Hf O O O O Hf O O O O O O O O O O O Bi O O O O Bi Bi O Bi O O Bi O O O O O Bi O Bi O Bi Bi Bi Bi O Bi O", "tags": "100000100111101010100010000011111100110000011010001111111110111101101000122212212212222111111221112121211212122211211122211221112212212111221221111111111111111111111111111111", "positions_angstrom": [[8.803, 6.039, 13.622], [4.351, 6.326, 8.708], [2.448, 8.462, 7.859], [2.838, 4.144, 6.019], [7.627, 9.33, 5.161], [5.653, 1.527, 7.608], [5.11, 0.782, 8.949], [7.677, 0.293, 5.855], [6.146, 0.677, 6.289], [10.438, 3.441, 10.127], [9.082, 5.671, 12.028], [4.107, 6.12, 10.296], [1.419, 4.28, 14.178], [7.079, 5.138, 5.961], [8.779, 10.073, 12.12], [1.261, 4.443, 6.268], [2.335, 4.131, 10.146], [0.442, 7.311, 6.209], [2.478, 10.401, 12.568], [1.574, 8.473, 6.475], [0.241, 3.421, 5.467], [9.214, 2.897, 5.784], [9.187, 2.2, 12.158], [8.537, 1.519, 5.125], [8.112, 7.9, 5.791], [5.745, 7.101, 8.549], [7.882, 7.853, 7.412], [10.353, 6.924, 7.66], [7.949, 3.763, 10.459], [1.601, 2.295, 12.287], [0.127, 7.446, 9.192], [10.027, 9.381, 11.341], [7.857, 5.276, 11.021], [0.48, 6.035, 9.97], [7.291, 6.694, 8.401], [4.309, 4.074, 6.697], [10.269, 6.397, 14.257], [8.859, 0.904, 13.128], [3.362, 9.729, 8.207], [4.557, 2.524, 7.01], [8.149, 4.062, 5.4], [8.451, 0.153, 7.273], [8.473, 1.536, 8.142], [9.64, 8.462, 10.008], [3.85, 10.485, 9.56], [7.405, 5.312, 7.553], [1.483, 8.332, 9.149], [3.285, 7.091, 7.773], [7.002, 2.208, 8.211], [9.685, 7.836, 5.357], [4.726, 9.588, 15.003], [9.141, 2.665, 10.637], [7.946, 6.392, 9.832], [6.459, 5.283, 11.834], [5.394, 8.108, 15.303], [2.38, 3.146, 13.488], [1.796, 0.912, 11.49], [8.921, 1.379, 9.67], [0.492, 0.152, 10.937], [4.376, 4.826, 8.132], [3.62, 9.277, 12.334], [3.601, 3.956, 12.757], [8.291, 4.649, 14.314], [0.954, 4.495, 9.492], [0.984, 4.418, 7.888], [2.824, 1.082, 10.213], [4.841, 9.673, 13.342], [9.368, 2.627, 7.382], [0.32, 8.369, 12.311], [7.318, 6.586, 5.227], [1.026, 5.926, 5.631], [5.529, 4.662, 5.772], [1.017, 9.884, 21.608], [3.782, 6.362, 24.053], [6.269, 1.115, 25.812], [3.782, 9.861, 24.055], [6.252, 2.779, 21.713], [6.311, 6.362, 23.855], [1.064, 6.358, 23.876], [9.629, 1.317, 18.024], [6.268, 4.613, 25.809], [3.469, 1.108, 25.873], [5.066, 1.069, 22.259], [8.709, 8.109, 25.875], [1.023, 4.608, 25.832], [6.269, 8.118, 25.805], [9.038, 2.855, 24.061], [0.357, 5.365, 19.829], [6.228, 9.865, 21.674], [3.924, 7.524, 20.476], [3.28, 6.813, 18.57], [10.498, 4.711, 22.17], [5.836, 6.58, 19.975], [6.311, 9.868, 23.851], [2.32, 6.359, 25.456], [7.548, 8.235, 22.016], [0.999, 6.515, 21.56], [9.11, 4.372, 20.456], [10.156, 1.106, 24.356], [7.34, 6.496, 18.562], [7.562, 9.86, 25.44], [8.392, 6.4, 20.484], [1.065, 9.86, 23.875], [4.662, 9.495, 20.21], [5.253, 4.627, 22.202], [2.32, 2.857, 25.455], [7.63, 2.931, 19.981], [10.153, 4.606, 24.358], [8.257, 4.784, 18.448], [7.561, 6.359, 25.442], [2.32, 9.859, 25.456], [9.038, 9.857, 24.059], [10.282, 8.175, 22.195], [2.363, 8.288, 21.566], [6.313, 2.858, 23.853], [8.43, 0.998, 19.692], [0.868, 6.174, 17.159], [9.937, 10.179, 20.328], [7.561, 2.856, 25.442], [3.469, 8.109, 25.872], [4.9, 4.611, 24.336], [2.003, 5.157, 18.813], [6.666, 6.235, 21.855], [1.066, 2.853, 23.873], [3.784, 2.86, 24.057], [8.911, 8.418, 20.543], [0.936, 2.03, 18.507], [2.023, 0.767, 17.446], [4.899, 8.113, 24.334], [4.901, 1.111, 24.336], [3.109, 7.788, 12.703], [1.025, 8.11, 25.833], [8.707, 4.606, 25.873], [1.169, 3.658, 17.344], [10.154, 8.109, 24.358], [5.089, 2.454, 20.025], [0.304, 1.116, 22.336], [7.732, 4.441, 21.934], [1.025, 1.11, 25.833], [8.711, 1.105, 25.874], [2.706, 5.811, 20.84], [9.039, 6.358, 24.063], [3.468, 4.61, 25.871], [5.341, 5.473, 14.512], [7.767, 7.246, 13.745], [6.048, 6.076, 17.173], [4.344, 6.487, 16.162], [7.507, 1.036, 21.611], [9.906, 0.757, 14.319], [0.478, 7.854, 19.853], [10.252, 2.64, 20.218], [4.282, 4.031, 10.759], [6.353, 3.25, 18.234], [8.753, 7.912, 18.26], [3.954, 0.778, 19.22], [4.156, 9.436, 10.776], [2.07, 0.714, 20.333], [6.535, 3.452, 14.096], [7.018, 2.769, 16.04], [2.879, 2.092, 14.613], [5.515, 0.244, 15.765], [6.906, 1.195, 18.186], [2.426, 3.294, 19.399], [1.67, 0.473, 15.317], [5.077, 7.87, 22.18], [5.79, 7.01, 13.105], [3.18, 9.452, 15.426], [0.348, 8.113, 17.81], [1.481, 2.809, 21.672], [0.001, 4.601, 15.81], [7.576, 0.689, 16.08], [7.431, 9.668, 19.904], [1.294, 6.57, 12.515], [7.409, 1.262, 13.791]]}, "structure_after_r2SCAN": {"cell_angstrom": [10.5, 10.5, 31.0], "elements": "Si Si Si O O Si O Si O O O O O Si O Si O Si O O O Si O O Si O O O O O Si Si Si O Si Si O Si O O O O Si O Si O O O O O Si Si O O O Si Si O O O Si O O Si O O O O O O O O Hf O O O Hf O O O O O O O O O O O Hf Hf O O O O Hf O Hf Hf Hf Hf Hf O O O O Hf O Hf O Hf Hf O O O O Hf O O Hf O Hf Hf Hf O O Hf Hf O Hf Hf O O O O Hf O O O O O O O O O O O Bi O O O O Bi Bi O Bi O O Bi O O O O O Bi O Bi O Bi Bi Bi Bi O Bi O", "tags": "100000100111101010100010000011111100110000011010001111111110111101101000122212212212222111111221112121211212122211211122211221112212212111221221111111111111111111111111111111", "positions_angstrom": [[8.934, 5.901, 13.598], [4.351, 6.326, 8.708], [2.448, 8.462, 7.859], [2.838, 4.144, 6.019], [7.627, 9.33, 5.161], [5.653, 1.527, 7.608], [5.145, 0.747, 8.934], [7.677, 0.293, 5.855], [6.146, 0.677, 6.289], [10.518, 3.372, 10.124], [9.134, 5.577, 11.983], [4.119, 6.107, 10.293], [1.587, 4.154, 14.223], [7.079, 5.138, 5.961], [8.883, 9.99, 12.114], [1.261, 4.443, 6.268], [2.398, 4.104, 10.138], [0.442, 7.311, 6.209], [2.59, 10.306, 12.56], [1.574, 8.473, 6.475], [0.241, 3.421, 5.467], [9.214, 2.897, 5.784], [9.241, 2.139, 12.129], [8.537, 1.519, 5.125], [8.112, 7.9, 5.791], [5.745, 7.101, 8.549], [7.882, 7.853, 7.412], [10.353, 6.924, 7.66], [8.023, 3.717, 10.389], [1.687, 2.203, 12.321], [0.156, 7.4, 9.198], [10.12, 9.301, 11.335], [7.898, 5.213, 10.985], [0.522, 5.99, 9.96], [7.291, 6.694, 8.401], [4.309, 4.074, 6.697], [10.408, 6.272, 14.195], [8.97, 0.829, 13.097], [3.362, 9.729, 8.207], [4.557, 2.524, 7.01], [8.149, 4.062, 5.4], [8.451, 0.153, 7.273], [8.473, 1.536, 8.142], [9.67, 8.414, 10.004], [3.899, 10.443, 9.563], [7.405, 5.312, 7.553], [1.502, 8.301, 9.152], [3.285, 7.091, 7.773], [7.002, 2.208, 8.211], [9.685, 7.836, 5.357], [4.869, 9.443, 14.965], [9.203, 2.619, 10.617], [7.96, 6.358, 9.817], [6.494, 5.184, 11.777], [5.543, 7.969, 15.267], [2.522, 3.031, 13.5], [1.882, 0.832, 11.511], [8.958, 1.338, 9.648], [0.58, 0.081, 10.938], [4.376, 4.826, 8.132], [3.728, 9.177, 12.313], [3.709, 3.855, 12.73], [8.444, 4.499, 14.273], [1.008, 4.454, 9.495], [0.984, 4.418, 7.888], [2.899, 1.038, 10.234], [4.974, 9.558, 13.299], [9.368, 2.627, 7.382], [0.446, 8.265, 12.244], [7.318, 6.586, 5.227], [1.026, 5.926, 5.631], [5.529, 4.662, 5.772], [1.305, 9.471, 21.552], [4.069, 5.945, 24.018], [6.556, 0.699, 25.777], [4.069, 9.445, 24.019], [6.51, 2.378, 21.687], [6.598, 5.946, 23.82], [1.351, 5.941, 23.841], [9.873, 0.875, 17.981], [6.555, 4.197, 25.774], [3.756, 0.692, 25.838], [5.343, 0.654, 22.222], [8.996, 7.693, 25.84], [1.31, 4.192, 25.797], [6.556, 7.702, 25.77], [9.325, 2.438, 24.026], [0.602, 5.011, 19.791], [6.489, 9.465, 21.636], [4.214, 7.14, 20.454], [3.59, 6.434, 18.508], [10.795, 4.283, 22.123], [6.112, 6.176, 19.952], [6.598, 9.452, 23.816], [2.608, 5.943, 25.42], [7.829, 7.851, 21.985], [1.285, 6.125, 21.538], [9.362, 3.992, 20.424], [10.443, 0.69, 24.32], [7.608, 6.156, 18.532], [7.849, 9.444, 25.405], [8.668, 6.012, 20.454], [1.352, 9.444, 23.84], [4.913, 9.108, 20.157], [5.538, 4.224, 22.148], [2.607, 2.441, 25.42], [7.877, 2.558, 19.943], [10.44, 4.19, 24.323], [8.464, 4.413, 18.395], [7.848, 5.943, 25.407], [2.607, 9.443, 25.421], [9.325, 9.441, 24.024], [10.565, 7.772, 22.146], [2.654, 7.882, 21.558], [6.6, 2.442, 23.818], [8.67, 0.603, 19.652], [1.192, 5.892, 17.113], [10.18, 9.801, 20.32], [7.848, 2.44, 25.406], [3.756, 7.693, 25.837], [5.187, 4.195, 24.301], [2.248, 4.795, 18.781], [6.958, 5.832, 21.827], [1.353, 2.437, 23.838], [4.071, 2.444, 24.022], [9.176, 8.038, 20.521], [1.151, 1.665, 18.47], [2.253, 0.464, 17.356], [5.186, 7.696, 24.299], [5.188, 0.695, 24.3], [3.211, 7.696, 12.683], [1.312, 7.694, 25.798], [8.994, 4.19, 25.838], [1.262, 3.308, 17.297], [10.441, 7.693, 24.322], [5.337, 2.026, 20.008], [0.615, 0.714, 22.284], [8.026, 4.04, 21.919], [1.312, 0.694, 25.797], [8.998, 0.689, 25.839], [2.969, 5.433, 20.759], [9.326, 5.942, 24.028], [3.755, 4.194, 25.835], [5.494, 5.304, 14.517], [7.896, 7.105, 13.754], [6.329, 5.909, 17.103], [4.543, 6.326, 16.233], [7.775, 0.639, 21.563], [10.049, 0.706, 14.258], [0.805, 7.534, 19.813], [10.501, 2.259, 20.18], [4.365, 4.011, 10.745], [6.564, 2.928, 18.246], [9.06, 7.531, 18.242], [4.212, 0.392, 19.138], [4.232, 9.368, 10.742], [2.313, 0.295, 20.206], [6.691, 3.302, 14.134], [7.24, 2.57, 16.044], [3.064, 1.961, 14.589], [5.654, 0.091, 15.741], [7.139, 0.883, 18.128], [2.679, 2.932, 19.289], [1.839, 0.323, 15.257], [5.362, 7.466, 22.135], [5.902, 6.876, 13.159], [3.317, 9.282, 15.35], [0.621, 7.835, 17.781], [1.733, 2.423, 21.653], [0.168, 4.414, 15.842], [7.746, 0.466, 16.019], [7.681, 9.273, 19.851], [1.407, 6.466, 12.497], [7.516, 1.126, 13.764]]}, "run_times": ["melt and quench of 2 cells with the learned potential PET-MAD, 64 runs (174 atoms): 2,103 to 5,799 s each on 4 vCPUs (AMD EPYC, Intel Xeon).", "r²SCAN relaxation, 127 runs (174 atoms): 125 to 728 s each on 16 vCPUs (AMD EPYC, Intel Xeon).", "HSE06 single point, 4 runs (174 atoms): 515 to 901 s each on 16 vCPUs (AMD EPYC)."]}